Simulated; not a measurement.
{"formula": "Cs2LiHgBr5", "space_group": "Cmc2_1", "property": "relaxed structure and formation energy", "method": {"name": "r²SCAN+rVV10", "program": "dft"}, "notes": ["A learned potential took the relaxation's first steps, and DFT finished it. No distortion of lower symmetry was looked for, except any that an order of spins or orbitals brings, so the crystal may be unstable against one.", "The values with spin–orbit coupling rest on a further run, with no atom moved. All the others leave it out.", "The hull is built from a list of measured and predicted phases of these elements, in the same method. Most of those were relaxed by a learned potential and then loosely by DFT, which in a few left the potential's cell as it was.", "A label such as Cs1 counts that element's sites, in the structure's order.", "The formation energy is relative to bcc Cs, bcc Li, solid Hg and solid Br₂.", "Our list of phases has no other structure of this formula, so none was compared.", "The gap of a halide in r²SCAN+rVV10 is typically 25 to 35% too narrow, by our tests."], "values": {"formation_energy_eV_per_atom": -1.476, "energy_above_hull_meV_per_atom": 29, "cohesive_energy_eV_per_atom": 2.73, "band_gap_eV": 2.52, "gap_is_direct": false, "least_direct_gap_eV": 2.55, "density_g_per_cm3": 4.53, "volume_Å3_per_atom": 35.54, "magnetic_order": "none", "formation_energy_with_spin_orbit_eV_per_atom": -1.471, "band_gap_with_spin_orbit_eV": 2.45, "least_direct_gap_with_spin_orbit_eV": 2.47, "dimensions_of_bonding": 3, "is_polar": true, "nearest_neighbours_Å": {"Li–Br": 2.44, "Hg–Br": 2.62, "Cs–Br": 3.5}, "neighbours": {"Cs1": "8 Br (7 at 3.53 to 3.74 and 1 at 4.45 Å) and 2 Li at 4.18 Å [1 more Br at 4.76 Å]", "Cs2": "8 Br at 3.50 to 3.96 Å", "Li": "4 Br (1 at 2.44, 1 at 2.55 and 2 at 2.60 Å) [LiBr₄, with angles of 100, 106, 113 and 121°]", "Hg": "6 Br at 2.62 to 3.07 Å [HgBr₆ octahedron, uneven bonds, angles 81 to 102°]", "Br1": "2 Li at 2.60 Å, 1 Hg at 2.70 Å and 2 Cs at 3.96 and 4.45 Å", "Br2": "2 Hg at 2.91 Å (102° apart) and 3 Cs (2 at 3.55 and 1 at 3.56 Å)", "Br3": "1 Li at 2.55 Å, 2 Hg at 3.07 Å and 3 Cs (1 at 3.68 and 2 at 3.74 Å)", "Br4": "1 Hg at 2.62 Å and 4 Cs (2 at 3.62 and 2 at 3.67 Å)", "Br5": "1 Li at 2.44 Å and 4 Cs (2 at 3.50 and 2 at 3.53 Å)"}, "shortest_distances_of_other_pairs_Å": {"Li–Hg": 3.69}, "lowest_mixture_of_other_formulas": [{"formula": "Cs7Hg3Br13", "space_group": "I4/mcm", "share_of_atoms": 0.639, "formation_energy_eV_per_atom": -1.494, "structure_is_by_analogy": true}, {"formula": "LiBr", "space_group": "Fm-3m", "share_of_atoms": 0.222, "formation_energy_eV_per_atom": -1.736, "structure_is_from": "the Materials Project"}, {"formula": "CsHgBr3", "space_group": "C2/c", "share_of_atoms": 0.139, "formation_energy_eV_per_atom": -1.186, "structure_is_from": "the Materials Project"}], "energy_above_that_mixture_meV_per_atom": 29}, "structure": {"cell": {"a": 4.538, "b": 20.16, "c": 13.984}, "sites": [["Cs", "4a", 0, 0.1129, 0], ["Cs", "4a", 0, 0.1305, 0.3911], ["Li", "4a", 0, 0.4239, 0.2543], ["Hg", "4a", 0, 0.21, 0.6763], ["Br", "4a", 0, 0.0764, 0.6633], ["Br", "4a", 0, 0.2865, 0.0457], ["Br", "4a", 0, 0.3066, 0.3221], ["Br", "4a", 0, 0.3392, 0.6946], ["Br", "4a", 0, 0.4983, 0.3916]], "relaxed_in": "r²SCAN+rVV10", "before_relaxation": {"source": "a calculated one from the Alexandria database", "space_group": "Cmc2_1", "cell": {"a": 4.663, "b": 20.514, "c": 14.726}, "sites": [["Cs", "4a", 0, 0.1195, 0], ["Cs", "4a", 0, 0.1285, 0.3948], ["Li", "4a", 0, 0.4198, 0.2698], ["Hg", "4a", 0, 0.2098, 0.6812], ["Br", "4a", 0, 0.0791, 0.6835], ["Br", "4a", 0, 0.292, 0.0547], ["Br", "4a", 0, 0.3033, 0.3272], ["Br", "4a", 0, 0.3374, 0.6968], ["Br", "4a", 0, 0.4955, 0.4001]]}}, "notes_on_the_results": {"notes": ["Through its 4 Br, Li shares edges with 2 Hg, and corners with 2 Li (Li–Br–Li 121°). Through its 6 Br, Hg shares edges with 2 Li and 2 Hg. That count leaves out Cs.", "No moments survive from a start with parallel spins.", "The band gap is indirect, from a point near k = (0.33, 0, 0.03) to Γ. The least direct gap lies at Γ. Here k is in the reciprocal axes of the conventional cell."], "on_the_method": {"known_error": "On compounds with a large volume per atom in our tests, it missed measured formation enthalpies by 0.06 eV per atom and volumes by 1.7% on average. Its competing phases and elements may have used any of our builds. Put on one zero, their energies agreed within 0.13 meV per atom in nine of ten, but about one magnetic run in fifty ended in another state."}}, "run_times": {"relaxation_and_ground_state": ["The learned potential PET-MAD, first guess at the structure, which DFT may not use (18 atoms): 15 s on 4 vCPUs (Intel Xeon).", "r²SCAN+rVV10 single point, 2 runs (18 atoms): 13 s (10 k-points) and 34 s (20 k-points, spin-polarised) on 4 vCPUs (Intel Xeon).", "r²SCAN+rVV10 relaxation, 2 runs (18 atoms): 17 s (81 k-points, 2 steps) and 23 s (20 k-points, 8 steps) on 16 vCPUs (Intel Xeon).", "r²SCAN+rVV10 single point with band energies, 3 runs (18 atoms, 20 k-points): from 10 s (bands at 17 k-points) to 16 s (bands at 11 k-points) on 16 vCPUs (Intel Xeon), summing to 38 s.", "r²SCAN+rVV10+SOC single point with band energies (18 atoms, 10 k-points, bands at 11 k-points): 24 s on 16 vCPUs (Intel Xeon).", "Together these used 31 vCPU-minutes."]}}